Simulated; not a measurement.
{"formula": "La6Ir2Te3Se", "space_group": "C2/m", "property": "surface energy and work function", "of": {"face": "(0 0 1)", "terminations": ["La, with Te at 0.34 Å beneath it as cut", "Se, with La at 1.06 Å beneath it as cut"]}, "method": {"name": "r²SCAN+rVV10 on a slab", "program": "dft", "known_error": "In our r²SCAN tests, work functions were 0.2 eV too low on average and up to 0.7 (37 faces of 16 crystals), and five elements' mean surface energies within 21% of measurement; compounds' are untested."}, "notes": ["The surface stress is rough: in our test on one face of a metal, it went from 0.8 to 1.9 N/m with the mesh and the thickness.", "The slab's two sides differ, so its energy and stress are their means, and any pair of numbers is in the order of the terminations.", "The slab is bare and stoichiometric. A learned potential (PET-OMat) chose its cut and starting positions, from which r²SCAN+rVV10 relaxed it, with its middle held. A reconstruction may have been missed, and no other thickness was tried.", "The values leave out spin–orbit coupling."], "values": {"mean_surface_energy_J_per_m2": 1.01, "work_function_eV": [3.06, 4.33], "mean_tensile_surface_stress_averaged_over_directions_N_per_m": 0.3, "outer_atoms_move_out_from_slab_middle_A": [{"La": -0.15}, {"Se": -0.12}]}, "structure": {"cell": {"a": 19.5, "b": 4.32, "c": 9.132, "beta": 106.7}, "sites": [["La", "4i", 0.1682, 0, 0.6207], ["La", "4i", 0.1772, 0, 0.065], ["La", "4i", 0.4821, 0, 0.2488], ["Ir", "4i", 0.3328, 0, 0.1653], ["Te", "2a", 0, 0, 0], ["Te", "4i", 0.3411, 0, 0.6601], ["Se", "2c", 0, 0, 0.5]], "relaxed_in": "r²SCAN+rVV10", "starting_structure": "a calculated one from the Alexandria database", "slab": {"atoms": 24, "thickness_A": 17.5, "surface_cell": {"a": 4.32, "b": 9.99, "gamma": 77.5}}}, "ground_state": {"method": "r²SCAN+rVV10", "program": "dft", "energy_above_hull_meV_per_atom": 0, "magnetic_order": "none"}, "notes_on_the_results": {"notes": ["The cut breaks 9.5 La–Te (3.32 Å) and 7.1 La–Se (3.10 to 3.15 Å) bonds per nm², for the two new faces together.", "Another cut of this face gives 0.98 J/m²."]}, "run_times": {"this_property": ["The learned potential PET-OMat, first guess at the structure, which DFT may not use (12 atoms): 10 s on 4 vCPUs (AMD EPYC).", "The learned potential PET-OMat, screening and relaxations of candidate slabs, 3 runs (at most 112 atoms): from 53 s (1 face) to 4.3 min (16 faces) on 16 vCPUs (AMD EPYC), summing to 6.5 min.", "r²SCAN+rVV10 relaxation in a fixed cell, 5 runs (cell with vacuum): from 65 s (24 atoms, 36 k-points, 5 steps) to 4.8 min (48 atoms, 20 k-points, 5 steps) on 16 vCPUs, summing to 14 min.", "r²SCAN+rVV10 single point, 10 runs: from 50 s (12 atoms, 585 k-points) to 4.3 min (48 atoms, 42 k-points, cell with vacuum) on 16 vCPUs, summing to 24 min.", "Together these used 12 vCPU-hours.", "These runs were for 5 cuts of its faces together."]}}